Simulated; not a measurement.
{"formula": "Ta2Mn5AlB2", "space_group": "P4/mbm", "property": "orbital make-up of the electronic states", "method": {"name": "r²SCAN, with Löwdin's projections of the states", "program": "our DFT code", "known_error": "In our tests on 61 crystals, our DFT code and VASP agreed within 0.05 eV on a centre and 1 point on a share nine times in ten, but another choice of orbitals often changes a share by 10 to 60% of itself, and typically moves a centre by 0.1 eV, or by 0.3 for an early metal's d and 0.7 for a metal's p."}, "notes": ["Our DFT code projects the states on free atoms' orbitals, made orthogonal by Löwdin's method, and our own script averages over energy, so counts and shares are approximate.", "A shell's centre is the mean energy of the middle 80% of its filled states, over all its element's atoms, and its marks are the means around their 10% and 90% points. Its count includes its share of the bonds, so a formally empty shell has one too.", "Energies are from the Fermi level, and states are counted down to −12 eV, or −17 for Ta 5d, Al 3p and B 2p. A shell may have gaps between its marks, so its centre is a mean and needn't be a level. Weight in a distant band can pull a mark far out, and the centre too.", "Densities of states are of both spins, and are converged to about 5%, except beside narrow peaks and in dips. Those at the Fermi level are averaged over about 0.1 eV, so beside a steep edge they take in its tail.", "The rest of the states lies in shells that aren't named, such as most elements' outer s, or in no orbital, as between the atoms. Most metals' empty p shells aren't projected on, so their neighbours' counts and shares take in part of that weight.", "These states are calculated without spin–orbit coupling, which would split Ta 5d.", "The remaining notes are on the crystal's structure and ground state.", "r²SCAN can give a metal moments that are too large, or that the real one lacks, and can choose the wrong order."], "caution": "The crystal's structure or ground state is in some doubt; see the notes after the results.", "structure": {"cell": {"a": 8.594, "c": 3.151}, "sites": [["Ta", "4g", 0.1751, 0.6751, 0], ["Mn", "2c", 0, 0.5, 0.5], ["Mn", "8j", 0.0679, 0.2212, 0.5], ["Al", "2a", 0, 0, 0], ["B", "4g", 0.3799, 0.8799, 0]], "relaxed_in": "r²SCAN", "starting_structure": "a calculated one from the Alexandria database"}, "values": {"filled_shells": {"Ta 5d": {"electrons_per_atom": 4.0, "centre_eV": -2.93, "lower_mark_eV": -6.1, "upper_mark_eV": -0.9}, "Mn 3d": {"electrons_per_atom": 5.9, "centre_eV": -2.41, "lower_mark_eV": -4.7, "upper_mark_eV": -0.8}, "Al 3p": {"electrons_per_atom": 2.5, "centre_eV": -3.58, "lower_mark_eV": -6.9, "upper_mark_eV": -1.4}, "B 2p": {"electrons_per_atom": 2.7, "centre_eV": -4.16, "lower_mark_eV": -6.4, "upper_mark_eV": -1.8}}, "states_at_the_fermi_level_per_eV_per_atom": 0.37, "mean_states_per_eV_per_atom_in_ranges_from_the_fermi_level": {"−1.5 to 0 eV": 0.73, "−0.3 to 0 eV": 0.32, "0 to 0.3 eV": 0.43, "0 to 1.5 eV": 0.73}, "shares_at_the_fermi_level_percent": {"Mn 3d": 71, "Ta 5d": 12, "B 2p": 4, "Al 3p": 3, "the rest": 10}, "states_at_the_fermi_level_per_eV_per_atom_of_its_element": {"Ta 5d": 0.22, "Mn 3d": 0.53, "Al 3p": 0.11, "B 2p": 0.082}}, "ground_state": {"method": "r²SCAN", "program": "our DFT code", "energy_above_hull_meV_per_atom": 84, "magnetic_order": "ferromagnetic", "kind_of_order_is_decided_in_this_method": false}, "notes_on_the_results": {"notes": ["Within 1.5 eV of the Fermi level the density of states, per eV and atom and averaged over about 0.1 eV, is highest (1.19) at −1.45 eV. Within 1.5 eV of the Fermi level it is lowest (0.30) at −0.15 eV.", "The remaining notes are on the crystal's structure and ground state.", "The magnetic order is undecided, since the lowest states are too close to rank with confidence."]}, "run_times": {"this_property": ["Our DFT code, r²SCAN single point with density of states (20 atoms, 176 k-points, 1,344-point k-mesh for the density of states, spin-polarised): 3.0 min on 16 vCPUs (Intel Xeon)."]}}